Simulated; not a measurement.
{"formula": "Y2CuAuGe2", "space_group": "P3m1", "property": "orbital make-up of the electronic states", "method": {"name": "r²SCAN, with Löwdin's projections of the states", "program": "our DFT code", "known_error": "In our tests on 61 crystals, our DFT code and VASP agreed within 0.05 eV on a centre and 1 point on a share nine times in ten, but another choice of orbitals often changes a share by 10 to 60% of itself, and typically moves a centre by 0.1 eV, or by 0.3 for an early metal's d and 0.7 for a metal's p."}, "notes": ["Our DFT code projects the states on free atoms' orbitals, made orthogonal by Löwdin's method, and our own script averages over energy, so counts and shares are approximate.", "A shell's centre is the mean energy of the middle 80% of its filled states, over all its element's atoms, and its marks are the means around their 10% and 90% points. Its count includes its share of the bonds, so a formally empty shell has one too.", "Energies are from the Fermi level, and states are counted down to −12 eV, or −17 for Y 4d, Ge 4s and Ge 4p. A shell may have gaps between its marks, so its centre is a mean and needn't be a level. Weight in a distant band can pull a mark far out, and the centre too.", "Densities of states are of both spins, and are converged to about 5%, except beside narrow peaks and in dips. Those at the Fermi level are averaged over about 0.1 eV, so beside a steep edge they take in its tail.", "The rest of the states lies in shells that aren't named, such as most elements' outer s, or in no orbital, as between the atoms. Most metals' empty p shells aren't projected on, so their neighbours' counts and shares take in part of that weight.", "The d shell of Y is wide enough to take in part of the neighbours' states, so its weight in the filled states and at the Fermi level can be too high.", "These states are calculated without spin–orbit coupling, which would split Au 5d."], "values": {"filled_shells": {"Y 4d": {"electrons_per_atom": 2.1, "centre_eV": -3.28, "lower_mark_eV": -8.1, "upper_mark_eV": -1.1}, "Cu 3d": {"electrons_per_atom": 9.7, "centre_eV": -3.75, "lower_mark_eV": -4.4, "upper_mark_eV": -2.8}, "Au 5d": {"electrons_per_atom": 9.5, "centre_eV": -5.9, "lower_mark_eV": -6.8, "upper_mark_eV": -4.4}, "Ge 4s": {"electrons_per_atom": 1.4, "centre_eV": -9.41, "lower_mark_eV": -10.6, "upper_mark_eV": -4.5}, "Ge 4p": {"electrons_per_atom": 3.3, "centre_eV": -3.23, "lower_mark_eV": -6.3, "upper_mark_eV": -1.4}}, "states_at_the_fermi_level_per_eV_per_atom": 0.14, "mean_states_per_eV_per_atom_in_ranges_from_the_fermi_level": {"−1.5 to 0 eV": 0.25, "−0.3 to 0 eV": 0.052, "0 to 0.3 eV": 0.58, "0 to 1.5 eV": 0.49}, "shares_at_the_fermi_level_percent": {"Y 4d": 62, "Ge 4p": 16, "Cu 3d": 6, "Au 5d": 4, "Ge 4s": 1, "the rest": 12}, "states_at_the_fermi_level_per_eV_per_atom_of_its_element": {"Y 4d": 0.27, "Cu 3d": 0.049, "Au 5d": 0.034, "Ge 4s": 0.004, "Ge 4p": 0.068}}, "structure": {"cell": {"a": 4.34, "c": 7.337}, "sites": [["Y", "1a", 0, 0, 0], ["Y", "1a", 0, 0, 0.4919], ["Cu", "1b", "1/3", "2/3", 0.2106], ["Au", "1c", "2/3", "1/3", 0.7117], ["Ge", "1b", "1/3", "2/3", 0.7897], ["Ge", "1c", "2/3", "1/3", 0.2703]], "relaxed_in": "r²SCAN", "starting_structure": "a calculated one from the Open Quantum Materials Database"}, "ground_state": {"method": "r²SCAN", "program": "our DFT code", "energy_above_hull_meV_per_atom": 17, "magnetic_order": "none"}, "notes_on_the_results": {"notes": ["Within 1.5 eV of the Fermi level the density of states, per eV and atom and averaged over about 0.1 eV, is highest (0.86) at the lower end of that range. Within 1.5 eV of the Fermi level it is lowest (0.042) at −0.20 eV."]}, "run_times": {"this_property": ["Our DFT code, r²SCAN single point with density of states (6 atoms, 500 k-points, 2,916-point k-mesh for the density of states): 18 s on 16 vCPUs (AMD EPYC)."]}}